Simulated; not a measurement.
{"formula": "Ba7Pd4Pt", "space_group": "Cm", "property": "relaxed structure and formation energy", "method": {"name": "r²SCAN", "program": "our DFT code", "known_error": "On alloys and other crystals with few anions or none in our tests, it missed measured formation enthalpies by 0.05 eV per atom and volumes by 1.5% on average. Its competing phases and elements may have used any of our builds. Put on one zero, their energies agreed within 0.13 meV per atom in nine of ten, but about one magnetic run in fifty ended in another state."}, "notes": ["A learned potential took the relaxation's first steps, and DFT finished it. No distortion of lower symmetry was looked for, except any that an order of spins or orbitals brings, so the crystal may be unstable against one.", "The values with spin–orbit coupling rest on a further run, with no atom moved. All the others leave it out. In our tests on six compounds, our DFT code and VASP differed by 0.01 eV per atom on average in the coupling's effect on the formation energy.", "The hull is built from a list of measured and predicted phases of these elements, in the same method. Most of those were relaxed by a learned potential and then loosely by DFT, which in a few left the potential's cell as it was.", "In our tests the cohesive energies of 22 transition metals missed by 0.4 eV per atom on average, and a compound carries its elements' errors in proportion.", "The states at the Fermi level are averaged over about 0.1 eV.", "A label such as Ba1 counts that element's sites, in the structure's order.", "The formation energy is relative to bcc Ba, fcc Pd (ferromagnetic in r²SCAN, unlike the real metal; the moments lower that metal by about 10 meV per Pd atom) and fcc Pt.", "Our list of phases has no other structure of this formula, so none was compared."], "structure": {"cell": {"a": 14.998, "b": 4.477, "c": 13.602, "beta": 105.64}, "sites": [["Ba", "2a", 0, 0, 0], ["Ba", "2a", 0.0754, 0, 0.567], ["Ba", "2a", 0.2963, 0, 0.4222], ["Ba", "2a", 0.3821, 0, 0.7312], ["Ba", "2a", 0.539, 0, 0.2817], ["Ba", "2a", 0.6937, 0, 0.834], ["Ba", "2a", 0.7733, 0, 0.1416], ["Pd", "2a", 0.0379, 0, 0.7831], ["Pd", "2a", 0.343, 0, 0.9691], ["Pd", "2a", 0.7309, 0, 0.5934], ["Pd", "2a", 0.9214, 0, 0.3572], ["Pt", "2a", 0.153, 0, 0.2085]], "relaxed_in": "r²SCAN", "before_relaxation": {"source": "a calculated one from the Alexandria database", "space_group": "Cm", "cell": {"a": 15.076, "b": 4.534, "c": 13.772, "beta": 105.49}, "sites": [["Ba", "2a", 0, 0, 0], ["Ba", "2a", 0.0731, 0, 0.5676], ["Ba", "2a", 0.2946, 0, 0.4227], ["Ba", "2a", 0.3802, 0, 0.7318], ["Ba", "2a", 0.5379, 0, 0.2818], ["Ba", "2a", 0.6926, 0, 0.834], ["Ba", "2a", 0.7732, 0, 0.1419], ["Pd", "2a", 0.0364, 0, 0.7832], ["Pd", "2a", 0.3408, 0, 0.9705], ["Pd", "2a", 0.731, 0, 0.593], ["Pd", "2a", 0.9199, 0, 0.3579], ["Pt", "2a", 0.1523, 0, 0.2083]]}}, "values": {"formation_energy_eV_per_atom": -0.544, "energy_above_hull_meV_per_atom": 44, "cohesive_energy_eV_per_atom": 3.57, "band_gap_eV": 0.0, "states_at_fermi_level_per_eV_per_atom": 0.51, "unenhanced_sommerfeld_coefficient_mJ_per_K2_per_mol_of_atoms": 1.19, "density_g_per_cm3": 5.97, "volume_Å3_per_atom": 36.65, "magnetic_order": "none", "formation_energy_with_spin_orbit_eV_per_atom": -0.528, "band_gap_with_spin_orbit_eV": 0.0, "states_at_fermi_level_with_spin_orbit_per_eV_per_atom": 0.51, "dimensions_of_bonding": 3, "is_polar": true, "nearest_neighbours_Å": {"Ba–Pt": 3.11, "Ba–Pd": 3.14}, "neighbours": {"Ba1": "1 Pt at 3.13 Å and 3 Pd (1 at 3.15 and 2 at 3.19 Å)", "Ba2": "4 Pd (1 at 3.14, 1 at 3.15 and 2 at 3.18 Å)", "Ba3": "1 Pt at 3.11 Å, 4 Pd (2 at 3.19 and 2 at 3.55 Å) and 1 Ba at 4.05 Å", "Ba4 and Ba6": "5 Pd at 3.17 to 3.46 Å and 5 Ba at 4.03 to 4.25 Å", "Ba5": "2 Pt at 3.14 Å and 2 Pd at 3.19 Å", "Ba7": "2 Pt at 3.16 Å, 3 Pd (1 at 3.16 and 2 at 3.60 Å) and 1 Ba at 4.03 Å", "Pd1 and Pd4": "6 Ba at 3.14 to 3.19 Å [octahedron, angles 84 to 96°]", "Pd2 and Pd3": "7 Ba at 3.18 to 3.60 Å", "Pt": "6 Ba at 3.11 to 3.16 Å [octahedron, angles 88 to 94°]"}, "lowest_mixture_of_other_formulas": [{"formula": "BaPd", "space_group": "P6_3/mmc", "share_of_atoms": 0.5, "formation_energy_eV_per_atom": -0.589, "structure_is_from": "the Materials Project"}, {"formula": "Ba2Pd", "space_group": "R3m", "share_of_atoms": 0.25, "formation_energy_eV_per_atom": -0.452, "structure_is_from": "OQMD"}, {"formula": "Ba2Pt", "space_group": "R-3m", "share_of_atoms": 0.25, "formation_energy_eV_per_atom": -0.723, "structure_is_from": "Alexandria"}], "energy_above_that_mixture_meV_per_atom": 44}, "notes_on_the_results": {"notes": ["No lower state came from starting with parallel spins."]}, "run_times": {"relaxation_and_ground_state": ["The learned potential PET-MAD, first guess at the structure, which DFT may not use (12 atoms): 13 s on 4 vCPUs (AMD EPYC).", "Our DFT code, r²SCAN single point, 2 runs (12 atoms): 27 s (80 k-points, light settings) and 57 s (36 k-points, spin-polarised) on 4 vCPUs (AMD EPYC).", "Our DFT code, r²SCAN single point, 2 runs (12 atoms, 80 k-points, spin-polarised, light settings): 16 to 18 s each on 16 vCPUs (AMD EPYC).", "Our DFT code, r²SCAN relaxation, 2 runs (12 atoms): 29 s (108 k-points, 5 steps) and 38 s (225 k-points, 3 steps) on 16 vCPUs (AMD EPYC).", "Our DFT code, r²SCAN single point with band energies (12 atoms, 120 k-points, bands at 168 k-points): 48 s on 16 vCPUs (AMD EPYC).", "Our DFT code, r²SCAN single point with density of states (12 atoms, 60 k-points, 480-point k-mesh for the density of states): 29 s on 16 vCPUs (AMD EPYC).", "Our DFT code, r²SCAN+SOC single point with density of states (12 atoms, 60 k-points, 480-point k-mesh for the density of states): 2.1 min on 16 vCPUs (AMD EPYC).", "Together these used 88 vCPU-minutes."]}}